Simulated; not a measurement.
{"series": "Exchange of OiPr in In(OiPr)3 with a co-reactant, in the gas", "what_changes": "the co-reactant", "about": "These values are gathered from the members' own records, and the series may have further members that aren't given here. A pair of members is compared in the methods that have both. The methods disagree on it if two put it in opposite orders, each by more than any stated margin, and it's otherwise too close to tell if one is within that margin. Signs are counted likewise. A percentage is null where the mean size is within the margin. Agreement between methods doesn't show that they're right.", "quantities": [{"quantity": "the reaction's enthalpy at 298 K, in kJ/mol", "methods_and_checks": ["Single points, in Gaussian bases, on PBE0-D3(BJ) structures, with shared vibrational and spin–orbit terms. CCSD(T) is in a triple-zeta basis, with MP2's correction to quadruple zeta. A member may never have been made. The check that follows covers only the members that are marked as within it. On 30 measured exchange enthalpies (nearly all the mean, per ligand, of replacing all of a centre's halides, methyls or hydrides with HF or water), ωB97M-V is off by a mean of 5 kJ/mol (11%), and passes the marks that were set beforehand."], "members": [{"member": "HF, which leaves F on the centre and gives H–OiPr", "ωB97M-V": -24.7, "PBE0-D3(BJ)": -24.2, "r²SCAN-D4": -27.4, "ωB97M(2)": -20.9, "CCSD(T)": -14.6}, {"member": "NH3, which leaves NH2 on the centre and gives H–OiPr", "ωB97M-V": 25.3, "PBE0-D3(BJ)": 23.6, "r²SCAN-D4": 31.2, "ωB97M(2)": 28.5, "CCSD(T)": 27.2}, {"member": "H2O, which leaves OH on the centre and gives H–OiPr", "ωB97M-V": 6.9, "PBE0-D3(BJ)": 6.6, "r²SCAN-D4": 7.6, "ωB97M(2)": 8.1, "CCSD(T)": 10.1}, {"member": "H2S, which leaves SH on the centre and gives H–OiPr", "ωB97M-V": -53.8, "PBE0-D3(BJ)": -61.2, "r²SCAN-D4": -51.3, "ωB97M(2)": -50.9, "CCSD(T)": -50.4}], "agreement": {"margin": 4.0, "all methods": {"on_each_member's_sign": {"agree": 4, "disagree": 0}, "on_each_pair's_order": {"agree": 6, "disagree": 0}}, "PBE0-D3(BJ) against ωB97M-V": {"on_each_member's_sign": {"agree": 4, "disagree": 0}, "on_each_pair's_order": {"agree": 6, "disagree": 0}, "mean_difference": -2.23, "mean_absolute_difference_as_percent_of_the_mean_size": 8.9, "mean_absolute_difference_in_changes_between_members_as_percent_of_their_mean_size": 9.3}, "r²SCAN-D4 against ωB97M-V": {"on_each_member's_sign": {"agree": 4, "disagree": 0}, "on_each_pair's_order": {"agree": 6, "disagree": 0}, "mean_difference": 1.6, "mean_absolute_difference_as_percent_of_the_mean_size": 10.7, "mean_absolute_difference_in_changes_between_members_as_percent_of_their_mean_size": 10.3}, "ωB97M(2) against ωB97M-V": {"on_each_member's_sign": {"agree": 4, "disagree": 0}, "on_each_pair's_order": {"agree": 6, "disagree": 0}, "mean_difference": 2.77, "mean_absolute_difference_as_percent_of_the_mean_size": 10.0, "mean_absolute_difference_in_changes_between_members_as_percent_of_their_mean_size": 3.0}, "CCSD(T) against ωB97M-V": {"on_each_member's_sign": {"agree": 4, "disagree": 0}, "on_each_pair's_order": {"agree": 6, "disagree": 0}, "mean_difference": 4.65, "mean_absolute_difference_as_percent_of_the_mean_size": 16.8, "mean_absolute_difference_in_changes_between_members_as_percent_of_their_mean_size": 9.2}}}, {"quantity": "the saddle point's enthalpy over the separate reactants at 298 K, in kJ/mol", "methods_and_checks": ["Single points, in Gaussian bases, on PBE0-D3(BJ) structures, with shared vibrational and spin–orbit terms. CCSD(T) is in a triple-zeta basis, with MP2's correction to quadruple zeta. A member may never have been made. The check that follows covers only the members that are marked as within it. A check on 9 measured activation energies (of β-hydride elimination from alkyls of B, Al and Ga, and of the decay of SiH4, Si2H6 and GeH4) missed its marks, as only 5 gave a saddle in PBE0. With ωB97M-V added for such saddles, 9 of the same cases give one, and ωB97M-V is off by a mean of 10 kJ/mol (6.3%), and most on Si2H6, whose saddle lies under its products. Its changes between like molecules are 83% off, and too few are clear for a verdict. Any complex of the two reactants isn't calculated here. Where a Lewis acid meets a base such as NH3 or H2O, the barrier from their complex can be higher by 100 kJ/mol or more."], "members": [{"member": "NH3, which leaves NH2 on the centre and gives H–OiPr", "note": "The saddle lies below the separate reactants, which first bind to each other. In enthalpy the saddle lies below the separate products, so parting those takes more than this barrier.", "ωB97M-V": -37.3, "PBE0-D3(BJ)": -42.6, "r²SCAN-D4": -42.2, "ωB97M(2)": -33.1, "CCSD(T)": -34.6}, {"member": "H2O, which leaves OH on the centre and gives H–OiPr", "note": "The saddle lies below the separate reactants, which first bind to each other. In enthalpy the saddle lies below the separate products, so parting those takes more than this barrier.", "ωB97M-V": -52.1, "PBE0-D3(BJ)": -54.0, "r²SCAN-D4": -60.0, "ωB97M(2)": -48.0, "CCSD(T)": -47.6}, {"member": "H2S, which leaves SH on the centre and gives H–OiPr", "note": "The saddle lies below the separate reactants, which first bind to each other.", "ωB97M-V": -41.6, "PBE0-D3(BJ)": -50.5, "r²SCAN-D4": -52.5, "ωB97M(2)": -40.1, "CCSD(T)": -39.6}], "agreement": {"margin": 4.0, "all methods": {"on_each_member's_sign": {"agree": 3, "disagree": 0}, "on_each_pair's_order": {"agree": 2, "disagree": 0, "too_close_to_tell": 1}}, "PBE0-D3(BJ) against ωB97M-V": {"on_each_member's_sign": {"agree": 3, "disagree": 0}, "on_each_pair's_order": {"agree": 2, "disagree": 0, "too_close_to_tell": 1}, "mean_difference": -5.37, "mean_absolute_difference_as_percent_of_the_mean_size": 12.3, "mean_absolute_difference_in_changes_between_members_as_percent_of_their_mean_size": 47.3}, "r²SCAN-D4 against ωB97M-V": {"on_each_member's_sign": {"agree": 3, "disagree": 0}, "on_each_pair's_order": {"agree": 3, "disagree": 0}, "mean_difference": -7.9, "mean_absolute_difference_as_percent_of_the_mean_size": 18.1, "mean_absolute_difference_in_changes_between_members_as_percent_of_their_mean_size": 40.5}, "ωB97M(2) against ωB97M-V": {"on_each_member's_sign": {"agree": 3, "disagree": 0}, "on_each_pair's_order": {"agree": 3, "disagree": 0}, "mean_difference": 3.27, "mean_absolute_difference_as_percent_of_the_mean_size": 7.5, "mean_absolute_difference_in_changes_between_members_as_percent_of_their_mean_size": 18.2}, "CCSD(T) against ωB97M-V": {"on_each_member's_sign": {"agree": 3, "disagree": 0}, "on_each_pair's_order": {"agree": 3, "disagree": 0}, "mean_difference": 3.07, "mean_absolute_difference_as_percent_of_the_mean_size": 7.0, "mean_absolute_difference_in_changes_between_members_as_percent_of_their_mean_size": 16.9}}}]}